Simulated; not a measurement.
{"formula": "Ca5V3O13", "space_group": "P6_3/m", "property": "Bader charges", "method": {"name": "r²SCAN, with Bader's analysis of the density", "program": "our DFT code", "known_error": "In our tests on over 100 crystals, our DFT code's and VASP's mean charges of an element differed by 0.01 e in the median, and by about 0.3 e at most, in perchlorates, where our DFT code's match a calculation with all the electrons."}, "notes": ["Sites are numbered by element in the order of the structure's list, and are given only where an element's atoms differ by 0.05 e or more.", "A Bader charge is not an oxidation state: in a salt it's usually smaller, and in an alloy it also counts how the atoms share the space.", "Our own script averages the atoms' charges, and gives any maximum of the density on a bond between two like atoms of a non-metal or metalloid to those atoms.", "The remaining notes are on the crystal's structure and ground state.", "Where the moments lie on non-metals, the gap in r²SCAN can be far narrower than a hybrid functional's.", "r²SCAN can choose the wrong magnetic order, or give one to a crystal that really has none."], "structure": {"cell": {"a": 9.858, "c": 6.892}, "sites": [["Ca", "4f", "1/3", "2/3", 0.0026], ["Ca", "6h", 0.2527, 0.0123, 0.25], ["V", "6h", 0.4032, 0.3728, 0.25], ["O", "2a", 0, 0, 0.25], ["O", "6h", 0.1655, 0.6657, 0.25], ["O", "6h", 0.5312, 0.1365, 0.25], ["O", "12i", 0.0885, 0.3392, 0.5548]], "relaxed_in": "r²SCAN", "starting_structure": "a calculated one from the Alexandria database"}, "values": {"mean_charges_e": {"Ca": 1.64, "V": 2.23, "O": -1.15}, "charges_of_unlike_sites_e": {"O1": -0.83, "O2": -1.16, "O3": -1.22, "O4": -1.16}, "mean_basin_volumes_Å3": {"Ca": 12.2, "V": 7.4, "O": 15.9}}, "ground_state": {"method": "r²SCAN", "program": "our DFT code", "energy_above_hull_meV_per_atom": 9, "magnetic_order": "antiferromagnetic"}, "run_times": {"this_property": ["Our DFT code, r²SCAN single point with Bader charges (42 atoms, 96 k-points, spin-polarised): 78 s on 16 vCPUs (AMD EPYC)."]}}